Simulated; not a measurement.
{"material": "amorphous LaNbO₄ on Si", "family": "amorphous insulators on silicon, germanium and other cubic channels", "design": {"channel": "Si", "host": "Nb", "guest": "La", "share": 0.5, "nitrogen": 0}, "what": "one periodic stack of amorphous LaNbO₄ and Si(001), with two interfaces", "formula": "La18Nb18O88Si88", "method": "A stack is periodic, with two abrupt interfaces on Si(001), and has no native oxide, interlayer, hydrogen or fixed charge. The insulator has just enough extra anions to take the electrons of the faces' cut bonds. The insulator was melted and quenched between the faces by the learned potential PET-MAD, with every mass set to 25 u, under restraints that keep the channel whole, its back bonds free of anions, the anions apart and the film unpolarised. Then r²SCAN relaxed it for up to about eight steps at one k-point, with the channel's inner planes held, and lined up the two sides by the potentials at their atoms. The insulator's edges are medians over 6 cells of the glass alone, which PET-MAD quenched and r²SCAN relaxed. They are from PBE0 with 1/ε∞ of exact exchange, in one snapshot of PET-MAD's zero-point and 300 K vibrations. The channel's edges are HSE06's at r²SCAN's lattice, with the valence edge raised as spin–orbit coupling raises r²SCAN's. The code is our DFT code, but for the channel's lattice and spin–orbit shift and the glass's ε∞, which are VASP's.", "check_against_measurements": {"summary": "This method failed its check, against internal photoemission from one group on 12 channels and photoemission from seven groups on silicon. Between channels, a change in the insulator's conduction edge over the channel's valence edge was 0.68 eV off (root mean square), where 0.5 was allowed and predicting no change gives 0.70. A change of insulator was 0.69 eV off for electrons, against 0.64, and 0.87 for holes, against 0.92. Without silica, both were about twice as far off as predicting no change. Against internal photoemission, the conduction edges of insulators other than silica lay 0.5 eV too low on silicon, on average, and 0.5 eV too high on germanium. Barriers for holes were 0.7 eV too high on average, and Al₂O₃'s and HfO₂'s on silicon 0.9 to 2.3 eV too high. Nine of the alloy channels weren't compared, SiGe among them. The channel's gap, which the barrier for electrons subtracts, is unchecked, as are the density, the permittivity and the bonds.", "properties": {}}, "caveats": ["The potential feels no long-range field, and it sets where the ions near the interface end up, and so the interface's dipole. Melting eight pairs again in r²SCAN moved their mean barriers by up to 0.7 eV, and the standard errors leave that out.", "A stack has a gap if r²SCAN gives it over 0.3 eV at its one k-point. The others are averaged in, and the mean is unsound if they are the majority.", "By our own rule, a cell is partly crystallised if its cations' strongest Bragg peak is over half a perfect crystal's. Glassy ones have 0.15 to 0.4 of it, and some lie between.", "The hybrid's gaps of these glasses can miss those of real films by about 2 eV either way. Silica's is 9.9 eV against a measured 8.9 (Afanas'ev and Stesmans, 2000)."], "against_photoemission": "This very pair wasn't compared. In the check's AlLaO₃ on Si, the insulator's conduction edge over the channel's valence edge is within 0.1 eV of one group's measured value, and the barrier for holes is 0.36 eV above what follows from that group's gap of the insulator. In the check's LaLuO₃ on Si, the insulator's conduction edge over the channel's valence edge is 0.12 eV below one group's measured value, and the barrier for holes is 0.21 eV above what follows from that group's gap of the insulator. In the check's LaScO₃ on Si, the insulator's conduction edge over the channel's valence edge is 0.18 eV below one group's measured value, and the barrier for holes is within 0.1 eV of what follows from that group's gap of the insulator. This design may miss by another amount.", "this_stack": {"electron_barrier_ev": 1.095, "hole_barrier_ev": 3.154, "r2scan_gap_at_one_k_point_ev": 0.85}, "mean_of_all_stacks": {"electron_barrier_ev": 1.068, "hole_barrier_ev": 3.179, "percent_with_a_gap": 100.0}, "partly_crystallised": false, "strongest_bragg_peak_of_the_cations": 0.242, "mean_atom_of_the_channel_faces": {"bonds_to_insulator_anions": 2.0, "bonds_to_insulator_cations": 0.0, "bonds_along_the_face": 0.0, "share_with_under_four_bonds": 0.0}, "largest_force_left_ev_angstrom": 0.101, "quench_ps": 14.1, "structure_from_learned_potential": {"lattice_angstrom": [[10.88, 0.0, 0.0], [0.0, 10.88, 0.0], [0.0, 0.0, 31.437]], "sites_fractional": [["Si", 0.9868, 0.9811, 0.4358], ["Si", 0.2649, 0.2795, 0.4368], ["Si", 0.9857, 0.4728, 0.4383], ["Si", 0.2813, 0.764, 0.4299], ["Si", 0.4778, 0.9794, 0.4382], ["Si", 0.7778, 0.2634, 0.4346], ["Si", 0.4774, 0.4864, 0.4264], ["Si", 0.7656, 0.7756, 0.4318], ["Si", 0.125, 0.3776, 0.3903], ["Si", 0.3734, 0.128, 0.395], ["Si", 0.1274, 0.8726, 0.3922], ["Si", 0.3771, 0.627, 0.3829], ["Si", 0.6306, 0.3709, 0.3917], ["Si", 0.8837, 0.125, 0.3902], ["Si", 0.6216, 0.8816, 0.3899], ["Si", 0.8781, 0.6222, 0.395], ["Si", 0.004, 0.2508, 0.3463], ["Si", 0.2499, 0.0033, 0.3486], ["Si", 0.0006, 0.7472, 0.3485], ["Si", 0.2458, 0.4995, 0.3448], ["Si", 0.5001, 0.2474, 0.3484], ["Si", 0.7511, 0.0041, 0.3468], ["Si", 0.5061, 0.7544, 0.3444], ["Si", 0.7512, 0.5028, 0.3483], ["Si", 0.125, 0.125, 0.3028], ["Si", 0.375, 0.375, 0.3028], ["Si", 0.125, 0.625, 0.3028], ["Si", 0.375, 0.875, 0.3028], ["Si", 0.625, 0.125, 0.3028], ["Si", 0.875, 0.375, 0.3028], ["Si", 0.625, 0.625, 0.3028], ["Si", 0.875, 0.875, 0.3028], ["Si", 0.0, 0.0, 0.2596], ["Si", 0.25, 0.25, 0.2596], ["Si", 0.0, 0.5, 0.2596], ["Si", 0.25, 0.75, 0.2596], ["Si", 0.5, 0.0, 0.2596], ["Si", 0.75, 0.25, 0.2596], ["Si", 0.5, 0.5, 0.2596], ["Si", 0.75, 0.75, 0.2596], ["Si", 0.125, 0.375, 0.2163], ["Si", 0.375, 0.125, 0.2163], ["Si", 0.125, 0.875, 0.2163], ["Si", 0.375, 0.625, 0.2163], ["Si", 0.625, 0.375, 0.2163], ["Si", 0.875, 0.125, 0.2163], ["Si", 0.625, 0.875, 0.2163], ["Si", 0.875, 0.625, 0.2163], ["Si", 0.0, 0.25, 0.173], ["Si", 0.25, 0.0, 0.173], ["Si", 0.0, 0.75, 0.173], ["Si", 0.25, 0.5, 0.173], ["Si", 0.5, 0.25, 0.173], ["Si", 0.75, 0.0, 0.173], ["Si", 0.5, 0.75, 0.173], ["Si", 0.75, 0.5, 0.173], ["Si", 0.125, 0.125, 0.1298], ["Si", 0.375, 0.375, 0.1298], ["Si", 0.125, 0.625, 0.1298], ["Si", 0.375, 0.875, 0.1298], ["Si", 0.625, 0.125, 0.1298], ["Si", 0.875, 0.375, 0.1298], ["Si", 0.625, 0.625, 0.1298], ["Si", 0.875, 0.875, 0.1298], ["Si", 0.9974, 0.0008, 0.0873], ["Si", 0.2466, 0.2527, 0.0873], ["Si", 0.9997, 0.5014, 0.0853], ["Si", 0.2512, 0.7489, 0.0847], ["Si", 0.4987, 0.9989, 0.0858], ["Si", 0.7474, 0.2517, 0.0866], ["Si", 0.4969, 0.5051, 0.0865], ["Si", 0.7491, 0.7484, 0.0869], ["Si", 0.1278, 0.3796, 0.0418], ["Si", 0.3668, 0.1232, 0.0448], ["Si", 0.1179, 0.8719, 0.0441], ["Si", 0.3764, 0.6263, 0.0392], ["Si", 0.6212, 0.3779, 0.0448], ["Si", 0.869, 0.124, 0.044], ["Si", 0.6207, 0.8673, 0.043], ["Si", 0.8717, 0.6244, 0.0424], ["Si", 0.0182, 0.2282, 0.0046], ["Si", 0.2238, 0.0124, 0.002], ["Si", 0.9722, 0.7725, 0.0001], ["Si", 0.2688, 0.4856, 0.9956], ["Si", 0.4721, 0.2725, 0.0056], ["Si", 0.7595, 0.9793, 0.0023], ["Si", 0.5294, 0.7212, 0.9946], ["Si", 0.7333, 0.5104, 0.9999], ["Nb", 0.5396, 0.7187, 0.8851], ["O", 0.9055, 0.266, 0.5892], ["O", 0.32, 0.9759, 0.5892], ["O", 0.9273, 0.5668, 0.7907], ["O", 0.7829, 0.5814, 0.7198], ["Nb", 0.301, 0.8515, 0.6404], ["O", 0.7115, 0.6969, 0.8879], ["Nb", 0.8342, 0.6431, 0.8374], ["O", 0.1213, 0.2607, 0.7018], ["O", 0.1549, 0.1561, 0.574], ["Nb", 0.6277, 0.8246, 0.6235], ["La", 0.9626, 0.3541, 0.6546], ["O", 0.6927, 0.1373, 0.5599], ["O", 0.5284, 0.2123, 0.9636], ["O", 0.8677, 0.8859, 0.4435], ["O", 0.2686, 0.4849, 0.7072], ["La", 0.7418, 0.9774, 0.5081], ["O", 0.5353, 0.0297, 0.4823], ["O", 0.9428, 0.8302, 0.719], ["O", 0.053, 0.4927, 0.483], ["O", 0.0554, 0.7434, 0.5517], ["O", 0.5332, 0.7434, 0.8226], ["O", 0.1323, 0.8997, 0.6293], ["O", 0.0005, 0.9889, 0.8809], ["O", 0.4989, 0.7733, 0.9465], ["O", 0.4689, 0.3796, 0.6633], ["O", 0.7028, 0.5507, 0.8091], ["Nb", 0.3011, 0.1473, 0.6051], ["Nb", 0.1561, 0.3938, 0.8366], ["La", 0.1287, 0.1363, 0.9076], ["O", 0.581, 0.6634, 0.6124], ["O", 0.6333, 0.4001, 0.7448], ["O", 0.6985, 0.0081, 0.9565], ["La", 0.7665, 0.0027, 0.7031], ["O", 0.5978, 0.1415, 0.7025], ["O", 0.6703, 0.846, 0.5654], ["La", 0.1389, 0.6057, 0.7528], ["O", 0.6172, 0.9113, 0.7515], ["O", 0.5914, 0.1596, 0.8862], ["Nb", 0.8252, 0.1129, 0.5994], ["O", 0.2527, 0.3283, 0.6303], ["La", 0.6366, 0.636, 0.5349], ["O", 0.3994, 0.668, 0.5434], ["Nb", 0.6744, 0.2013, 0.8372], ["O", 0.5219, 0.4487, 0.546], ["La", 0.4168, 0.0436, 0.7322], ["O", 0.2632, 0.457, 0.5393], ["O", 0.8836, 0.674, 0.6269], ["O", 0.3019, 0.6897, 0.6306], ["La", 0.9736, 0.9366, 0.8109], ["O", 0.9222, 0.3517, 0.7345], ["Nb", 0.8779, 0.6902, 0.6894], ["O", 0.7932, 0.4443, 0.9582], ["Nb", 0.8953, 0.3754, 0.9128], ["O", 0.5863, 0.1038, 0.7981], ["O", 0.813, 0.2586, 0.8859], ["Nb", 0.5988, 0.3105, 0.6938], ["O", 0.7969, 0.311, 0.8041], ["O", 0.7268, 0.1997, 0.4772], ["O", 0.0134, 0.7263, 0.9541], ["O", 0.6307, 0.6127, 0.9844], ["La", 0.3939, 0.5007, 0.6046], ["O", 0.3293, 0.1674, 0.9026], ["O", 0.5722, 0.3416, 0.8367], ["O", 0.2667, 0.9647, 0.956], ["Nb", 0.3432, 0.5654, 0.5043], ["La", 0.115, 0.9456, 0.5485], ["O", 0.2989, 0.1122, 0.6654], ["La", 0.0899, 0.0116, 0.689], ["O", 0.0218, 0.0187, 0.4837], ["O", 0.9593, 0.751, 0.8589], ["O", 0.714, 0.0064, 0.6329], ["O", 0.1789, 0.0955, 0.756], ["O", 0.7055, 0.7613, 0.4787], ["La", 0.4749, 0.0207, 0.93], ["O", 0.9376, 0.0966, 0.7532], ["O", 0.3741, 0.377, 0.9851], ["Nb", 0.2878, 0.3271, 0.6909], ["O", 0.0706, 0.36, 0.8906], ["La", 0.1462, 0.6842, 0.9017], ["O", 0.2081, 0.2399, 0.4815], ["O", 0.121, 0.1222, 0.9897], ["O", 0.376, 0.8694, 0.4487], ["O", 0.8703, 0.8817, 0.9872], ["Nb", 0.9629, 0.622, 0.5766], ["La", 0.4593, 0.3341, 0.9018], ["O", 0.1667, 0.8217, 0.803], ["O", 0.8379, 0.5703, 0.5427], ["O", 0.2251, 0.5418, 0.951], ["O", 0.5846, 0.9054, 0.8763], ["O", 0.9739, 0.2684, 0.9573], ["La", 0.0724, 0.3318, 0.532], ["O", 0.3736, 0.3899, 0.45], ["La", 0.5477, 0.2508, 0.5206], ["O", 0.3203, 0.3757, 0.842], ["O", 0.0163, 0.5868, 0.6922], ["O", 0.7299, 0.7997, 0.6729], ["O", 0.487, 0.5592, 0.8784], ["O", 0.7372, 0.3313, 0.6631], ["Nb", 0.0603, 0.2188, 0.763], ["O", 0.2457, 0.6754, 0.4707], ["O", 0.7732, 0.8067, 0.8128], ["O", 0.8828, 0.5179, 0.8787], ["Nb", 0.333, 0.7968, 0.814], ["O", 0.3973, 0.2621, 0.7319], ["O", 0.1335, 0.393, 0.776], ["Nb", 0.6252, 0.9194, 0.81], ["O", 0.4822, 0.8886, 0.647], ["O", 0.7689, 0.0251, 0.8355], ["La", 0.8103, 0.9039, 0.9027], ["O", 0.0783, 0.2146, 0.8236], ["O", 0.4172, 0.9398, 0.8001], ["La", 0.4958, 0.5045, 0.7983], ["O", 0.4339, 0.2209, 0.5814], ["O", 0.502, 0.567, 0.4702], ["O", 0.0464, 0.4805, 0.5925], ["O", 0.2744, 0.8793, 0.6994], ["O", 0.3407, 0.7747, 0.8738], ["O", 0.9064, 0.0012, 0.5659], ["O", 0.1466, 0.5632, 0.8386], ["Nb", 0.8074, 0.4423, 0.7661], ["O", 0.9175, 0.1191, 0.6574], ["O", 0.3405, 0.655, 0.7797], ["O", 0.8784, 0.3683, 0.4494]]}, "structure_after_r2scan": {"lattice_angstrom": [[10.88, 0.0, 0.0], [0.0, 10.88, 0.0], [0.0, 0.0, 31.437]], "sites_fractional": [["Si", 0.9898, 0.98, 0.4335], ["Si", 0.2685, 0.2824, 0.4361], ["Si", 0.9847, 0.4726, 0.4367], ["Si", 0.2873, 0.759, 0.4289], ["Si", 0.4796, 0.9791, 0.4366], ["Si", 0.7797, 0.2605, 0.4318], ["Si", 0.4834, 0.4876, 0.4243], ["Si", 0.7663, 0.7774, 0.4294], ["Si", 0.127, 0.3792, 0.39], ["Si", 0.3738, 0.1283, 0.3947], ["Si", 0.1311, 0.8686, 0.3922], ["Si", 0.3803, 0.6256, 0.3811], ["Si", 0.6318, 0.3685, 0.3902], ["Si", 0.8872, 0.1238, 0.3885], ["Si", 0.6218, 0.8819, 0.3886], ["Si", 0.878, 0.6221, 0.3942], ["Si", 0.0059, 0.2525, 0.3456], ["Si", 0.2505, 0.0023, 0.3484], ["Si", 0.0011, 0.7473, 0.348], ["Si", 0.2464, 0.4998, 0.344], ["Si", 0.4993, 0.2468, 0.3475], ["Si", 0.752, 0.0041, 0.346], ["Si", 0.5069, 0.7552, 0.3433], ["Si", 0.7519, 0.5023, 0.3475], ["Si", 0.125, 0.125, 0.3028], ["Si", 0.375, 0.375, 0.3028], ["Si", 0.125, 0.625, 0.3028], ["Si", 0.375, 0.875, 0.3028], ["Si", 0.625, 0.125, 0.3028], ["Si", 0.875, 0.375, 0.3028], ["Si", 0.625, 0.625, 0.3028], ["Si", 0.875, 0.875, 0.3028], ["Si", 0.0, 0.0, 0.2596], ["Si", 0.25, 0.25, 0.2596], ["Si", 0.0, 0.5, 0.2596], ["Si", 0.25, 0.75, 0.2596], ["Si", 0.5, 0.0, 0.2596], ["Si", 0.75, 0.25, 0.2596], ["Si", 0.5, 0.5, 0.2596], ["Si", 0.75, 0.75, 0.2596], ["Si", 0.125, 0.375, 0.2163], ["Si", 0.375, 0.125, 0.2163], ["Si", 0.125, 0.875, 0.2163], ["Si", 0.375, 0.625, 0.2163], ["Si", 0.625, 0.375, 0.2163], ["Si", 0.875, 0.125, 0.2163], ["Si", 0.625, 0.875, 0.2163], ["Si", 0.875, 0.625, 0.2163], ["Si", 0.0, 0.25, 0.173], ["Si", 0.25, 0.0, 0.173], ["Si", 0.0, 0.75, 0.173], ["Si", 0.25, 0.5, 0.173], ["Si", 0.5, 0.25, 0.173], ["Si", 0.75, 0.0, 0.173], ["Si", 0.5, 0.75, 0.173], ["Si", 0.75, 0.5, 0.173], ["Si", 0.125, 0.125, 0.1298], ["Si", 0.375, 0.375, 0.1298], ["Si", 0.125, 0.625, 0.1298], ["Si", 0.375, 0.875, 0.1298], ["Si", 0.625, 0.125, 0.1298], ["Si", 0.875, 0.375, 0.1298], ["Si", 0.625, 0.625, 0.1298], ["Si", 0.875, 0.875, 0.1298], ["Si", 0.9976, 0.0005, 0.0871], ["Si", 0.2465, 0.252, 0.0872], ["Si", 0.0002, 0.5008, 0.0853], ["Si", 0.2514, 0.7486, 0.0848], ["Si", 0.4987, 0.9984, 0.086], ["Si", 0.7478, 0.2514, 0.0868], ["Si", 0.4979, 0.5042, 0.0864], ["Si", 0.7496, 0.7476, 0.0868], ["Si", 0.1268, 0.3778, 0.0415], ["Si", 0.3672, 0.1222, 0.0448], ["Si", 0.1187, 0.8712, 0.0437], ["Si", 0.3757, 0.6249, 0.0392], ["Si", 0.6219, 0.3762, 0.0446], ["Si", 0.8677, 0.1235, 0.0437], ["Si", 0.6194, 0.8663, 0.043], ["Si", 0.8726, 0.6237, 0.0419], ["Si", 0.0175, 0.2262, 0.0043], ["Si", 0.2242, 0.0123, 0.0019], ["Si", 0.9718, 0.7736, 0.9998], ["Si", 0.2697, 0.4819, 0.996], ["Si", 0.4726, 0.2708, 0.0055], ["Si", 0.7582, 0.978, 0.0027], ["Si", 0.5291, 0.7185, 0.9951], ["Si", 0.7331, 0.5098, 0.0001], ["Nb", 0.5399, 0.7143, 0.8861], ["O", 0.9089, 0.268, 0.5887], ["O", 0.3241, 0.9798, 0.5871], ["O", 0.9284, 0.5632, 0.7914], ["O", 0.7861, 0.578, 0.7201], ["Nb", 0.3088, 0.8562, 0.6385], ["O", 0.7126, 0.6947, 0.8881], ["Nb", 0.8364, 0.6414, 0.8385], ["O", 0.1236, 0.2614, 0.6994], ["O", 0.1592, 0.1581, 0.5719], ["Nb", 0.6385, 0.819, 0.6216], ["La", 0.9617, 0.3559, 0.6548], ["O", 0.6988, 0.1376, 0.5586], ["O", 0.5291, 0.21, 0.9634], ["O", 0.8683, 0.888, 0.4398], ["O", 0.2654, 0.4861, 0.7025], ["La", 0.7516, 0.9778, 0.5068], ["O", 0.5374, 0.0318, 0.4806], ["O", 0.9462, 0.8305, 0.7187], ["O", 0.0471, 0.493, 0.4822], ["O", 0.0542, 0.7478, 0.5512], ["O", 0.531, 0.7338, 0.8229], ["O", 0.1392, 0.9044, 0.6277], ["O", 0.9973, 0.992, 0.8795], ["O", 0.497, 0.7712, 0.9467], ["O", 0.472, 0.3773, 0.6598], ["O", 0.7086, 0.5391, 0.8114], ["Nb", 0.3052, 0.1511, 0.6032], ["Nb", 0.1609, 0.3903, 0.8361], ["La", 0.1316, 0.1323, 0.9075], ["O", 0.5887, 0.6583, 0.6098], ["O", 0.633, 0.4046, 0.7437], ["O", 0.6984, 0.0059, 0.9565], ["La", 0.7685, 0.0046, 0.7019], ["O", 0.5985, 0.1397, 0.7025], ["O", 0.6832, 0.8418, 0.5636], ["La", 0.1354, 0.5998, 0.7518], ["O", 0.6215, 0.9083, 0.7513], ["O", 0.5998, 0.1551, 0.8867], ["Nb", 0.8306, 0.1134, 0.5984], ["O", 0.2553, 0.3315, 0.6274], ["La", 0.6402, 0.6389, 0.5319], ["O", 0.4074, 0.6737, 0.5414], ["Nb", 0.6743, 0.1957, 0.836], ["O", 0.5065, 0.4529, 0.5378], ["La", 0.417, 0.0516, 0.7349], ["O", 0.2611, 0.465, 0.5405], ["O", 0.8792, 0.6867, 0.6266], ["O", 0.3051, 0.6942, 0.6285], ["La", 0.9727, 0.9336, 0.8095], ["O", 0.93, 0.3546, 0.7359], ["Nb", 0.8766, 0.6925, 0.6896], ["O", 0.7929, 0.4434, 0.9581], ["Nb", 0.8988, 0.3767, 0.9133], ["O", 0.5783, 0.0968, 0.799], ["O", 0.8131, 0.2702, 0.8831], ["Nb", 0.5958, 0.3102, 0.6941], ["O", 0.793, 0.2995, 0.8004], ["O", 0.7301, 0.196, 0.4747], ["O", 0.0113, 0.7328, 0.9527], ["O", 0.6308, 0.6112, 0.9834], ["La", 0.3948, 0.5074, 0.6038], ["O", 0.332, 0.1641, 0.9005], ["O", 0.5699, 0.333, 0.835], ["O", 0.2676, 0.9671, 0.9554], ["Nb", 0.3572, 0.5596, 0.5048], ["La", 0.1211, 0.9477, 0.547], ["O", 0.3074, 0.1194, 0.6638], ["La", 0.0956, 0.0109, 0.6883], ["O", 0.0212, 0.0146, 0.4822], ["O", 0.9614, 0.7529, 0.857], ["O", 0.7228, 0.0006, 0.6311], ["O", 0.1914, 0.1019, 0.7536], ["O", 0.71, 0.7662, 0.4771], ["La", 0.4768, 0.0181, 0.9304], ["O", 0.947, 0.0935, 0.7506], ["O", 0.3759, 0.3753, 0.9842], ["Nb", 0.2895, 0.3281, 0.6879], ["O", 0.0737, 0.3568, 0.8897], ["La", 0.1413, 0.6724, 0.9018], ["O", 0.213, 0.2451, 0.4813], ["O", 0.1205, 0.1208, 0.9893], ["O", 0.3785, 0.8686, 0.4473], ["O", 0.8693, 0.8819, 0.987], ["Nb", 0.9616, 0.6287, 0.5774], ["La", 0.4629, 0.3293, 0.9017], ["O", 0.167, 0.819, 0.7989], ["O", 0.8392, 0.5719, 0.5432], ["O", 0.2231, 0.5365, 0.9514], ["O", 0.5818, 0.8995, 0.876], ["O", 0.9733, 0.2642, 0.9563], ["La", 0.0784, 0.3401, 0.5326], ["O", 0.3786, 0.3917, 0.4483], ["La", 0.5497, 0.2456, 0.5171], ["O", 0.3253, 0.3787, 0.842], ["O", 0.0146, 0.588, 0.6897], ["O", 0.7276, 0.7987, 0.6749], ["O", 0.4926, 0.5533, 0.8801], ["O", 0.7374, 0.3282, 0.6644], ["Nb", 0.0663, 0.219, 0.7619], ["O", 0.258, 0.6651, 0.4686], ["O", 0.7707, 0.7963, 0.8117], ["O", 0.8973, 0.5263, 0.8819], ["Nb", 0.3302, 0.7871, 0.8131], ["O", 0.4055, 0.2721, 0.7295], ["O", 0.1446, 0.3896, 0.7747], ["Nb", 0.6229, 0.9115, 0.8092], ["O", 0.4906, 0.8858, 0.64], ["O", 0.7667, 0.0176, 0.8332], ["La", 0.8121, 0.9031, 0.9035], ["O", 0.0836, 0.2129, 0.8222], ["O", 0.4183, 0.928, 0.7991], ["La", 0.4983, 0.5026, 0.799], ["O", 0.4362, 0.2223, 0.5775], ["O", 0.5136, 0.5722, 0.4662], ["O", 0.0436, 0.4878, 0.5942], ["O", 0.2865, 0.8866, 0.6972], ["O", 0.335, 0.765, 0.8727], ["O", 0.9124, 0.0046, 0.564], ["O", 0.1461, 0.5592, 0.8367], ["Nb", 0.8068, 0.4412, 0.766], ["O", 0.9227, 0.118, 0.6561], ["O", 0.3388, 0.6458, 0.7787], ["O", 0.8775, 0.3676, 0.4461]]}, "definitions": "The barrier for holes is the channel's valence edge less the insulator's, and that for electrons is the insulator's conduction edge less the channel's. By our own rule, the glass's valence edge passes over one filled level for every 20 anions, which in oxides usually puts it 0.2 to 0.7 eV under the highest, and with nitrogen can put it further. Its conduction edge passes over up to as many empty levels that are spread over fewer than ten atoms.", "run_times": ["r²SCAN and HSE06 on the channel's crystal in our DFT code (8 atoms): 26 s on 16 vCPUs (Intel Xeon).", "melt, quench and vibrations of the glass with PET-MAD, 6 runs (96 atoms): 1,830 to 2,358 s each on 4 vCPUs (AMD EPYC).", "r²SCAN relaxation of the glass in our DFT code, 6 runs (96 atoms): 200 to 916 s each on 16 vCPUs (AMD EPYC).", "levels of the glass in our DFT code, once with HSE06 and twice with dielectric-dependent PBE0, 6 runs (96 atoms): 263 to 400 s each on 16 vCPUs (AMD EPYC, Intel Xeon).", "melt and quench of the insulator on the channel with PET-MAD, 10 runs (212 atoms): 579 to 1,297 s each on 16 vCPUs (AMD EPYC, Intel Xeon).", "r²SCAN relaxation of the stack in our DFT code, 10 runs (212 atoms): 162 to 468 s each on 16 vCPUs (AMD EPYC, Intel Xeon)."]}